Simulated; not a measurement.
{"formula": "Cr3C2", "space_group": "Pnma", "property": "the elastic constants, and the bulk, shear and Young's moduli", "method": {"name": "small strains, starting from the crystal as relaxed in LDA", "program": "our DFT code", "run_in": "LDA", "as_run": ["Our DFT code strained the relaxed crystal, in LDA."], "in_general": "The cell is strained slightly along each independent direction, its atoms are relaxed, and the elastic constants are read from the stresses, in the ground state's own method and magnetic order. The moduli are Hill's means for a dense polycrystal at 0 K. They say how a perfect crystal gives at first, and nothing of when it yields or breaks. Our DFT code, VASP or ABINIT gives the forces and stresses, and our own scripts fit the constants to them. Outside our DFT code they also relax the atoms, and they correct VASP's stress for its cutoff."}, "notes": ["Our DFT code strained the relaxed crystal, in LDA."], "structure": {"cell": {"a": 5.379, "b": 2.742, "c": 11.267}, "sites": [["Cr", "4c", 0.0135, 0.25, 0.0973], ["Cr", "4c", 0.186, 0.25, 0.7263], ["Cr", "4c", 0.3679, 0.25, 0.9318], ["C", "4c", 0.0977, 0.25, 0.2975], ["C", "4c", 0.2398, 0.25, 0.5486]], "relaxed_in": "LDA", "starting_structure": "a measured one from the Crystallography Open Database"}, "values": {"bulk_modulus_in_GPa": 370, "shear_modulus_in_GPa": 193, "Young's_modulus_in_GPa": 494}, "notes_on_the_results": {"notes": ["Elastic constants in GPa (atoms relaxed under strains of about 2%, x along a and y in the plane of a and b): C₁₁ = 561, C₁₂ = 257, C₁₃ = 267, C₂₂ = 636, C₂₃ = 261, C₃₃ = 571, C₄₄ = 263, C₅₅ = 139, C₆₆ = 275.", "A polycrystal, by Hill's mean: bulk modulus 370 GPa, shear modulus 193 GPa, Young's modulus 494 GPa, Poisson's ratio 0.28."]}, "run_times": {"this_calculation": ["Our DFT code, LDA relaxation in a fixed cell for the elastic constants, 6 runs (20 atoms, 1,950 k-points): from 1.9 min (5 steps) to 7.0 min (6 steps) on 16 vCPUs, summing to 20 min."]}}